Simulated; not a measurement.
{"formula": "K2Tl3AgBr6", "space_group": "C2/m", "property": "spin–orbit splittings at the band edges", "method": {"name": "r²SCAN with spin–orbit coupling", "program": "dft", "known_error": "In our tests on 11 semiconductors with no atom heavier than tellurium, r²SCAN's split-off energies were typically 5% under the measured ones (in Carrier and Wei, arXiv:cond-mat/0403409), while its gaps are usually too narrow, and its spin splittings have had only one test against measurement (Sakano et al., arXiv:1205.3005)."}, "notes": ["The bands, and so the gap, were made self-consistent with spin–orbit coupling, with no atom moved.", "The crystal has an inversion, which with time reversal keeps every level twofold, so no band's spins are split.", "Coordinates of k are in the reciprocal axes of the conventional cell.", "The remaining notes are on the crystal's structure and ground state.", "r²SCAN+rVV10 puts Cu's and Ag's filled d levels too high, so such a compound's gap is typically 1 to 2 eV too narrow, and can close.", "With spin–orbit coupling a gap in r²SCAN+rVV10 is usually too narrow, so it needn't be nearer the real one than the gap without."], "values": {"r²SCAN_gap_without_the_coupling_eV": 2.9, "r²SCAN_gap_with_the_coupling_eV": 2.75, "valence_top_at": "near k = (0, 0.58, 0.5)", "conduction_bottom_at": "zone-boundary point k = (0, 0, 0.5)", "valence_spin_splitting_meV": 0, "valence_spin_splitting_coefficient_α_eV_Å": 0, "conduction_spin_splitting_meV": 0, "conduction_spin_splitting_coefficient_α_eV_Å": 0}, "structure": {"cell": {"a": 7.822, "b": 13.319, "c": 8.021, "beta": 108.73}, "sites": [["K", "4g", 0, 0.1623, 0], ["Tl", "2c", 0, 0, 0.5], ["Tl", "4h", 0, 0.3232, 0.5], ["Ag", "2b", 0, 0.5, 0], ["Br", "4i", 0.2714, 0, 0.2501], ["Br", "8j", 0.2227, 0.3484, 0.2206]], "relaxed_in": "r²SCAN+rVV10", "starting_structure": "a calculated one from the Alexandria database"}, "ground_state": {"method": "r²SCAN+rVV10", "program": "dft", "energy_above_hull_meV_per_atom": 40, "magnetic_order": "none"}, "notes_on_the_results": {"notes": ["Without the coupling, neither edge is a threefold level that lies clear of the other bands, so no split-off energy is given."]}, "run_times": {"this_property": ["r²SCAN single point, 2 runs (12 atoms): 9 s (3×3×3 k-mesh) and 17 s (96 k-points) on 4 vCPUs (Intel Xeon).", "r²SCAN single point with band energies, 2 runs (12 atoms, 3×3×3 k-mesh): 8 s (bands at 56 k-points) and 9 s (bands at 74 k-points) on 16 vCPUs (Intel Xeon).", "r²SCAN single point with band energies, 2 runs (12 atoms, 3×3×3 k-mesh, bands at 15 k-points): 9 to 12 s each on 4 vCPUs (Intel Xeon).", "r²SCAN+SOC single point with band energies (12 atoms, 3×3×3 k-mesh, with a search for the band edges over many further k-points): 9 s on 16 vCPUs (Intel Xeon).", "Together these used 10 vCPU-minutes."]}}